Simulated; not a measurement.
{"formula": "Rb2LiPbBr5", "space_group": "Cmc2_1", "property": "spin–orbit splittings at the band edges", "method": {"name": "r²SCAN with spin–orbit coupling", "program": "dft", "known_error": "In our tests on 11 semiconductors with no atom heavier than tellurium, r²SCAN's split-off energies were typically 5% under the measured ones (in Carrier and Wei, arXiv:cond-mat/0403409), while its gaps are usually too narrow, and its spin splittings have had only one test against measurement (Sakano et al., arXiv:1205.3005)."}, "notes": ["The bands, and so the gap, were made self-consistent with spin–orbit coupling, with no atom moved.", "Coordinates of k are in the reciprocal axes of the conventional cell.", "The remaining notes are on the crystal's structure and ground state.", "Without spin–orbit coupling, the gap in r²SCAN+rVV10 of a halide of Tl or Pb is typically about 10% too narrow.", "With spin–orbit coupling a gap in r²SCAN+rVV10 is usually too narrow, so it needn't be nearer the real one than the gap without."], "caution": "The crystal's structure or ground state is in some doubt; see the notes after the results.", "values": {"r²SCAN_gap_without_the_coupling_eV": 3.38, "r²SCAN_gap_with_the_coupling_eV": 2.84, "valence_top_at": "near k = (0.26, 0.99, 0)", "conduction_bottom_at": "near k = (0, 0.92, 0)", "valence_spin_splitting_meV": 19, "conduction_spin_splitting_meV": 6, "conduction_spin_splitting_coefficient_α_eV_Å": 0.12}, "structure": {"cell": {"a": 4.516, "b": 19.106, "c": 13.858}, "sites": [["Rb", "4a", 0, 0.1072, 0], ["Rb", "4a", 0, 0.1274, 0.3585], ["Li", "4a", 0, 0.4539, 0.2578], ["Pb", "4a", 0, 0.1984, 0.662], ["Br", "4a", 0, 0.037, 0.6728], ["Br", "4a", 0, 0.2905, 0.0157], ["Br", "4a", 0, 0.3157, 0.3126], ["Br", "4a", 0, 0.3507, 0.6775], ["Br", "4a", 0, 0.4931, 0.9176]], "relaxed_in": "r²SCAN+rVV10", "starting_structure": "a calculated one from the Alexandria database"}, "ground_state": {"method": "r²SCAN+rVV10", "program": "dft", "energy_above_hull_meV_per_atom": 8, "magnetic_order": "none"}, "notes_on_the_results": {"notes": ["Without the coupling, neither edge is a threefold level that lies clear of the other bands, so no split-off energy is given.", "Spins at the valence edge: the band's two branches lie 19 meV apart, with their spins along [0 1 0]. The edge is a valley away from the k-points at which time reversal makes them meet, so it has no linear coefficient. Of such points the band comes nearest to the edge at the zone-boundary point k = (0, 1, 0), 65 meV lower, near which its branches part by 2αk, with α of 0.13 eV Å along [0 1 0] and next to nothing across it.", "Spins at the conduction edge: the band's two branches lie 6.4 meV apart. The edge lies 0.027 Å⁻¹ from the zone-boundary point k = (0, 1, 0), where time reversal makes them meet, and 1.9 meV lower than the band there. Near that point they part by 2αk, with a linear coefficient α of 0.12 eV Å along [0 1 0], 0.09 along [1 0 0], and next to nothing at right angles to both. The spins circle round the point at right angles to k, in Rashba's pattern. Their component along any one axis makes up at most 63% of their squared length, with each direction of k weighted by its splitting squared. Rashba's pattern makes up 98% of the spins' squared length, with the same weights.", "The remaining notes are on the crystal's structure and ground state.", "The crystal's relaxation moved far from the starting structure."]}, "run_times": {"this_property": ["r²SCAN single point, 2 runs (18 atoms): 13 s (20 k-points) and 27 s (80 k-points) on 4 vCPUs (AMD EPYC).", "r²SCAN single point with band energies (18 atoms, 20 k-points, bands at 54 k-points): 17 s on 16 vCPUs (AMD EPYC).", "r²SCAN single point with band energies, 2 runs (18 atoms, 20 k-points): 20 s (bands at 13 k-points) and 64 s (bands at 14 k-points) on 4 vCPUs.", "r²SCAN+SOC single point with band energies (18 atoms, 20 k-points, with a search for the band edges over many further k-points): 88 s on 16 vCPUs (AMD EPYC).", "Together these used 36 vCPU-minutes."]}}